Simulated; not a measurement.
{"formula": "Cu2O", "space_group": "Pn-3m", "property": "a dopant's or impurity's charge states, levels and formation energy", "of": {"defect": "interstitial Cl"}, "series": ["Guests between the atoms in Cu2O (Pn-3m)", "Cl between the atoms in different crystals"], "results": {"r²SCAN": {"method": {"name": "r²SCAN supercell at one k-point, searched from several starting structures in PBEsol, corrected for its size, and set against HSE06's band edges, with the energies of the states that are stable or nearly so from a larger supercell of 120 atoms", "program": "VASP 6.6.1 for the supercells and the alignment of the band edges, and our DFT code for the host's permittivities, gap in HSE06 and competing phases, with our own scripts for the search, the relaxations and the size correction", "known_error": "As it's run here, against 10 measured levels of interstitials (all in Si or Ge), this method was 0.08 eV off on average, or 7% of the gap (18% at worst), where guessing mid-gap is 27% off. Any that it didn't find in the gap (2) count as at its edge. That passed our mark. The tests of the method as it's run here weren't blind: the calculation, and our rules for which values count, were refined after results on those cases had been seen, though nothing was fitted to them. Formation energies were checked only for 8 interstitial 3d metals in Si, and were 0.43 eV (16%) from measured ones on average, and mostly too low.", "formation_energies": "They are VASP's, all raised by 0.02 eV, which is our DFT code's difference from it on single points at a charge of 0, each with its own elements. That is because VASP's PAW files here are lighter."}, "values": {"host_band_gap_in_HSE06_eV": 2.03, "stable_charges": [0, -1], "transition_levels": [{"charges": "0/-1", "below_conduction_band_eV": 0.79}], "formation_energy_with_fermi_level_at_valence_band_top_eV": {"+1": 2.63, "0": 1.89, "-1": 3.14}, "formation_energy_with_fermi_level_in_mid_gap_eV": 1.89, "growth_for_these_energies": {"favours_the_defect": "most", "chemical_potentials_from_elements_at_0_K_eV": {"Cl": -1.21}, "in_equilibrium_with": ["the phases into which the crystal would decompose, in its place", "elemental Cu", "solid Cu₃Cl₄ from OQMD"]}, "unpaired_electrons": {"0": 1, "-1": 0}}, "bader_charges": {"method": "Bader's partition of r²SCAN's density in our DFT code, on VASP's structures and spins, in units of e. They are usually much smaller than formal charges.", "by_the_cell's_charge": {"0": {"guest": -0.61, "nearest_neighbours": [{"element": "Cu", "count": 4, "mean_charge": 0.67, "in_the_perfect_crystal": 0.57}, {"element": "O", "count": 1, "mean_charge": -1.13, "in_the_perfect_crystal": -1.15}]}, "−1": {"guest": -0.69, "nearest_neighbours": [{"element": "Cu", "count": 6, "mean_charge": 0.59, "in_the_perfect_crystal": 0.57}, {"element": "O", "count": 2, "mean_charge": -1.14, "in_the_perfect_crystal": -1.15}]}}}, "second_code": {"method": "Our DFT code repeated the stable states in r²SCAN as single points on VASP's structures and spins, with its own PAW files and its own energies of the elements. It then searched each for a lower electronic state, with the spin free and the atoms held. The structures, the band edges, any change in a larger supercell and any hydrogen-like estimate are taken from the first calculation, so those aren't checked.", "levels_above_valence_band": {"(0/−1)": {"dft_eV": 1.29, "difference_as_percent_of_the_gap": 2.4}}, "formation_energy_from_the_elements_in_mid_gap": {"VASP_eV": 0.66, "dft_eV": 0.68, "difference_as_percent": 3.4}, "search_by_charge": {"0": "It found no state more than 0.05 eV lower.", "−1": "It found no state more than 0.05 eV lower."}}, "g0w0": {"method": "Our DFT code ran G₀W₀ from r²SCAN, without spin–orbit coupling, on the host's own cell, with a k-mesh of 4×4×4, and on the defect's closed shells, with the supercell's 54 sites and one k-point. A closed shell's quasiparticle gives the level with the atoms held, and our own code corrects that for the cell's size, taking its charge as a point. VASP's energy of the relaxation that follows is added where an electron leaves, and subtracted where one arrives. A level that takes several electrons at once is the mean of its steps. These levels weren't converged in the cell's size or checked against measurements, and a d or f level can depend strongly on the functional from which G₀W₀ starts.", "host's_gap_eV": 1.7, "levels": {"(0/−1)": {"r²SCAN's_level_as_percent_of_HSE06's_gap": 61, "G₀W₀'s_level_above_its_valence_band_eV": 0.79, "as_percent_of_its_gap": 47, "steps": [{"from_charge": -1, "to_charge": 0, "G₀W₀'s_level_with_the_atoms_held_eV": 0.57, "r²SCAN's_relaxation_energy_eV": 0.01, "doubt": "Relaxed from its copy nearest the initial structure, the final state lies 0.15 eV lower in this supercell, so the relaxation energy is unsure by at least that difference.", "change_in_a_larger_supercell_eV": 0.21}]}}}}, "HSE06": {"method": {"name": "HSE06 supercell at one k-point, with the atoms relaxed from where r²SCAN left them after a search in PBEsol, and corrected for its size, with r²SCAN's changes of energy in a larger supercell of 120 atoms", "program": "Our DFT code, after the semilocal runs in VASP 6.6.1, with our own scripts for the search, the relaxations and the size correction", "known_error": "As it's run here, against 9 measured levels of interstitials (all in Si or Ge), this method was 0.13 eV off on average, or 12% of the gap (28% at worst), where guessing mid-gap is 26% off. Any that it didn't find in the gap (2) count as at its edge. That missed our pass mark, since it lacked over a fifth of the levels. It gave no value for 1 more. The tests of the method as it's run here weren't blind: the calculation, and our rules for which values count, were refined after results on those cases had been seen, though nothing was fitted to them."}, "values": {"host_band_gap_eV": 2.03, "stable_charges": [0, -1], "further_charges_may_be_stable": true, "transition_levels": [{"charges": "0/-1", "above_valence_band_eV": 0.95, "below_conduction_band_eV": 1.08}]}}, "DD-RSH-CAM": {"method": {"name": "DD-RSH-CAM supercell at one k-point, with the atoms relaxed from where r²SCAN left them after a search in PBEsol, and corrected for its size, with r²SCAN's changes of energy in a larger supercell of 120 atoms", "program": "Our DFT code, after the semilocal runs in VASP 6.6.1, with our own scripts for the search, the relaxations and the size correction", "known_error": "As it's run here, against 9 measured levels of interstitials (all in Si or Ge), this method was 0.23 eV off on average, or 20% of the gap (54% at worst), and mostly too high, where guessing mid-gap is 26% off. Any that it didn't find in the gap (2) count as at its edge. That missed our pass mark, since it lacked over a fifth of the levels. It gave no value for 1 more. The tests of the method as it's run here weren't blind: the calculation, and our rules for which values count, were refined after results on those cases had been seen, though nothing was fitted to them."}, "values": {"host_band_gap_eV": 2.34, "stable_charges": null, "transition_levels": [{"charges": "0/-1", "above_valence_band_eV": null, "below_conduction_band_eV": null}]}}}, "formation_energy_from_the_elements_in_mid_gap": {"about": "The guest comes from its element at 0 K, and any atom that it replaces returns to its own, so no compound limits their chemical potentials. The Fermi level is in the middle of HSE06's gap, and each method has its own lowest charge there. The elements have r²SCAN's structures and magnetic orders in each method, but for weak moments and moves worth under 0.05 eV, and any change that r²SCAN found in a larger supercell is added in each. Unless it's noted otherwise, the r²SCAN and rev-vdW-DF2 values are VASP's, shifted by our DFT code's difference from it on single points in r²SCAN. The HSE06 value comes from the same code and supercells as its levels, with no dispersion forces. The rev-vdW-DF2 value comes from single points in VASP on r²SCAN's structures and spins, at each charge within 0.5 eV of the lowest in r²SCAN. HSE06's and rev-vdW-DF2's formation energies haven't been checked against measurements. The charge in mid-gap is 0 in r²SCAN, −1 in HSE06, 0 in rev-vdW-DF2.", "r²SCAN": {"program": "VASP, shifted towards our DFT code", "charge": 0, "energy_eV": 0.68}, "HSE06": {"program": "our DFT code", "charge": -1, "energy_eV": 1.7, "by_charge_with_fermi_level_at_valence_band_top_eV": {"0": 1.77, "−1": 2.72}}, "rev-vdW-DF2": {"program": "VASP, shifted towards our DFT code", "charge": 0, "energy_eV": 0.8}, "agreement": {"on_the_sign": "they agree", "spread_eV": 1.02, "spread_as_percent_of_the_mean_size": 96}}, "explaining_quantities": {"about": "These are for the first supercell, and the charges that came out stable, except those whose energy is only an estimate. Each functional relaxes from the last one's structure, and stops once it's predicted to gain under 8 meV more (16 in r²SCAN, after its first step), so distances may be a few hundredths of an Å off its own minimum, or still the last one's. One k-point can split bonds that should be equal, by as much as 6% for a soft centre in a narrow gap, and so a splitting of that size doesn't show a real distortion. A guest's move off its site may be false too. Orbitals are Kohn–Sham ones at the supercell's one k-point, which misses the band edges, and count from that functional's own valence-band top with no correction for the cell's charge, so they aren't transition levels. The nearest atoms needn't all be bonded.", "host_band_edges_on_r²SCAN's_structure_with_the_mean_potentials_aligned": {"r²SCAN": {"valence_band_top_eV": 0.0, "conduction_band_bottom_eV": 0.79}, "HSE06": {"valence_band_top_eV": -0.82, "conduction_band_bottom_eV": 1.21}}, "host_static_permittivity_in_r²SCAN_principal_values": [9.2, 9.2, 9.2], "r²SCAN": {"moments_and_shares": "within VASP's atomic spheres", "by_charge": {"0": {"nearest_atoms_Å": {"Cu": [2.25, 2.29, 2.3, 2.36], "O": [2.73, 2.76]}, "largest_move_of_a_host_atom_Å": 0.67, "the_cell's_moment_μB": 1, "moment_on_the_guest_μB": 0.08, "highest_filled_orbital": {"eV": 0.02, "percent_on_the_guest": 3}, "lowest_empty_orbital": {"eV": 0.17, "percent_on_the_guest": 7}}, "-1": {"nearest_atoms_Å": {"Cu": [2.4, 2.41, 2.48, 2.48, 2.57, 2.57], "O": [2.69, 2.69]}, "largest_move_of_a_host_atom_Å": 0.85, "the_cell's_moment_μB": 0, "highest_filled_orbital": {"eV": 0.12, "percent_on_the_guest": 5}, "lowest_empty_orbital": {"eV": 1.11, "percent_on_the_guest": 0}}}}, "HSE06": {"moments_and_shares": "Hirshfeld's and Voronoi's, in our DFT code", "by_charge": {"+1": {"is_settled": false, "nearest_atoms_Å": {"Cu": [2.2, 2.2, 2.38, 2.41], "O": [2.67, 2.7]}, "largest_move_of_a_host_atom_Å": 0.61, "the_cell's_moment_μB": 0, "highest_filled_orbital": {"eV": -0.09, "percent_on_the_guest": 3}, "lowest_empty_orbital": {"eV": 0.83, "percent_on_the_guest": 8}}, "0": {"nearest_atoms_Å": {"Cu": [2.25, 2.38, 2.44, 2.52, 2.58, 2.59], "O": [2.62, 2.63]}, "largest_move_of_a_host_atom_Å": 0.79, "the_cell's_moment_μB": 1, "moment_on_the_guest_μB": 0.09, "highest_filled_orbital": {"eV": 0.01, "percent_on_the_guest": 4}, "lowest_empty_orbital": {"eV": 0.93, "percent_on_the_guest": 9}}, "-1": {"nearest_atoms_Å": {"Cu": [2.38, 2.38, 2.43, 2.45, 2.52, 2.52], "O": [2.65, 2.66]}, "largest_move_of_a_host_atom_Å": 0.82, "the_cell's_moment_μB": 0, "highest_filled_orbital": {"eV": 0.14, "percent_on_the_guest": 7}, "lowest_empty_orbital": {"eV": 2.39, "percent_on_the_guest": 0}}}}, "DD-RSH-CAM": {"moments_and_shares": "Hirshfeld's and Voronoi's, in our DFT code", "by_charge": {"0": {"is_settled": false, "nearest_atoms_Å": {"Cu": [2.25, 2.39, 2.45, 2.49, 2.58, 2.64], "O": [2.61, 2.65]}, "largest_move_of_a_host_atom_Å": 0.79, "the_cell's_moment_μB": 1, "moment_on_the_guest_μB": 0.05, "highest_filled_orbital": {"eV": 0.45, "percent_on_the_guest": 1}, "lowest_empty_orbital": {"eV": 2.93, "percent_on_the_guest": 5}}, "-1": {"is_settled": false, "nearest_atoms_Å": {"Cu": [2.37, 2.38, 2.43, 2.44, 2.51, 2.52], "O": [2.66, 2.67]}, "largest_move_of_a_host_atom_Å": 0.83, "the_cell's_moment_μB": 0, "highest_filled_orbital": {"eV": 0.13, "percent_on_the_guest": 6}, "lowest_empty_orbital": {"eV": 2.78, "percent_on_the_guest": 0}}}}}, "structure": {"host": {"relaxed_in": "r²SCAN", "relaxed_by": "our DFT code", "origin_choice": 2, "cell": {"a": 4.247}, "sites": [["Cu", "4b", 0, 0, 0], ["O", "2a", 0.25, 0.25, 0.25]], "starting_structure": "a measured one from the Crystallography Open Database"}, "defect_in_r²SCAN": {"supercell_vectors_Å": [[0.0, -4.247, -8.493], [-8.493, 0.0, 4.247], [-4.247, 8.493, 0.0]], "the_16_nearest_atoms_from_the_guest_by_charge_Å": {"0": [["Cu", -1.19, 0.96, 1.65], ["Cu", -1.07, -1.31, -1.56], ["Cu", 1.3, 0.89, -1.68], ["Cu", 1.22, -1.16, 1.65], ["O", 0.1, -0.3, -2.71], ["O", 0.0, -0.08, 2.76], ["O", 2.25, 1.88, -0.28], ["O", -2.13, 2.02, 0.35], ["O", -2.09, -2.17, -0.18], ["O", 2.25, -2.16, 0.34], ["Cu", 1.26, 2.93, 0.88], ["Cu", -1.14, 3.02, -0.86], ["Cu", -3.11, 1.09, -0.91], ["Cu", -1.09, -3.19, 0.98], ["Cu", -3.15, -1.2, 1.0], ["Cu", 3.28, 0.91, 0.91]], "-1": [["Cu", 2.31, -0.59, -0.27], ["Cu", -0.48, 2.34, 0.31], ["Cu", 0.17, -0.55, -2.41], ["Cu", -0.58, 0.15, 2.41], ["Cu", -2.54, 0.17, 0.35], ["Cu", 0.13, -2.55, -0.32], ["O", 1.37, -1.75, -1.51], ["O", -1.71, 1.43, 1.51], ["O", 0.87, 2.97, -0.87], ["O", 3.03, 0.66, 0.99], ["O", -1.04, 0.79, -3.0], ["O", 0.63, -1.16, 3.01], ["Cu", 2.04, 1.8, 2.06], ["Cu", 1.93, 1.96, -2.02], ["O", -1.2, -3.12, 0.88], ["O", -3.16, -1.06, -0.93]]}}}, "notes": {"on all the methods": ["Charges from +1 to −1 were calculated, in a supercell of 54 atoms whose images lie 9.5 Å apart. There, at one mean-value k-point, away from Γ, VASP relaxed 51 defect structures with PBEsol, and then, with r²SCAN, the best at each charge that the defect held. A relaxation stops, often at its first step in the second functional, once it is predicted to gain under 4 meV more in the first or 8 meV in the second (16 after its first step), and that gain is counted. One that runs out of steps may have up to 50 meV left. The size correction (after Kumagai and Oba) uses a static permittivity of 9.2. Of the structures in PBEsol, 36 began from random places, at charges of +1, 0 and −1, and seven of these came to no usable end. Where PBEsol left other forms near the best there, the lowest few were relaxed in r²SCAN too. Last, three in PBEsol began from the best structure of a nearby charge. That stage, with its finds carried to nearby charges, lowered the first supercell's own state by 0.65 eV at 0.", "Only its likeliest places and some random ones were calculated, so a lower one may have been missed.", "A guest that takes a host atom's site, and leaves that atom between the others, can count as this defect too, but the search often misses such forms. The values aren't compared with those of the two as separate defects, which may cost less.", "Only the nearest neighbours are listed, so longer bonds may be left out.", "Every value leaves out spin–orbit coupling, which in r²SCAN narrows the host's gap by 0.09 eV (11%).", "The host was relaxed with its symmetry kept. On a coarser k-mesh that both codes took, VASP's gap with the supercell's PAW files differs from our DFT code's in HSE06 by +0.007 eV (+0.4%), and in DD-RSH-CAM by +0.018 eV (+0.8%).", "DD-RSH-CAM's share of exact exchange comes from the electronic permittivity in r²SCAN, and wasn't made self-consistent. Fitted to the screening in the random-phase approximation on r²SCAN's bands, its inverse range is 1.37 Å⁻¹.", "The search can still miss a lower structure. In 91 settled defects of a random sample, twelve further random starting structures at each charge that they held lowered the least energy at some Fermi level by over 0.1 eV in 11, in r²SCAN's first supercell. The median of those falls was 0.4 eV (17% of the gap), and the largest 1.9 eV. Counting unstable charges too, 27 of 424 states fell by over 0.1 eV. This record's values include no such further random structures.", "To scale any error here, 0.1 eV is 4.9% of this crystal's gap in HSE06. The tests and other runs of ours that the methods' notes cite mostly used earlier builds of the programs."], "on r²SCAN": ["Aligned by the mean electrostatic potential, HSE06's valence-band top lies 0.82 eV below r²SCAN's, and its conduction-band bottom 0.42 eV above r²SCAN's, whose gap is 0.79 eV with the supercell's settings. Unless it is said below, a deep level stays put while those edges move, so its depth changes by that edge's shift.", "With r²SCAN, VASP also relaxed the states that are stable or nearly so in a larger supercell, of 120 atoms whose images lie 12.7 Å apart, and corrected them likewise. That changed their energies by −0.15 eV at 0 and +0.07 eV at −1. The results include those changes, while the structures and the relaxation that follows a capture are the first cell's. Any other charge takes the change of the nearest one that was repeated. Counting from the valence-band top, the first cell alone gave (0/−1) at 1.03 eV. A still larger cell might move (0/−1) and the formation energy by up to as much again, either way.", "At a charge of −1, it has 6 Cu at 2.40 to 2.57 Å and 2 O at 2.69 Å, and 4 O atoms have moved 0.7 to 0.8 Å off their sites. At a charge of 0, with one unpaired electron and 46% of the atoms' spin on three Cu, it has 4 Cu at 2.25 to 2.36 Å and 1 O at 2.73 Å.", "These energies put the crystal 34 meV per atom above its competing phases of other formulas, so it is taken as level with them, which narrows the chemical potentials' range or fixes them. From its element at 0 K, whatever else that would form, it costs 1.21 eV less.", "Its luminescence isn't settled, since too much of its relaxation depends on how the final state lies in the supercell. The atoms then rearrange, by 17.7 amu^½ Å in mass-weighted distance. An atom moves by 1.5 Å or more, even to the nearest copy of the final structure. Any error in HSE06's gap passes into these energies. The two charges' structures weren't found in matching places and orientations, and copies that are alike in the crystal can differ in energy in this supercell at its one k-point. So the final state was relaxed again from its copy nearest the initial structure, and ended 0.15 eV lower.", "Cl₂ and O₂ are taken as no richer than at 1000 K and 1 bar, and all else is at 0 K.", "At a charge of +1, where it isn't stable, the last carriers may be the band's own, which only so small a cell holds near the defect.", "The chemical potentials rest on energies at 0 K in r²SCAN, by our DFT code, of the elements, the host and any competing phases, each relaxed within its symmetry and searched for lower magnetic states in small cells. Those phases were picked from lists of known and predicted crystals by earlier calculations and learned potentials' estimates, so one may have been missed. Unmeasured cells that seem to be only the host with a little of the guest weren't counted.", "The potentials depend on a compound of which our lists have no measured structure. If it isn't really so stable, the defect would usually cost less.", "Between the charges 0 and −1 this Cl's Bader charge changes by only 0.08 e, so the carriers that make that difference probably lie mostly on the host's atoms."], "on HSE06": ["Our DFT code then relaxed the perfect cell and four of the defect's structures in HSE06, on the same lattice. The perfect cell's atoms moved by up to 0.01 Å, which gained 0.01 eV, and the defect's structures were given the same moves beforehand. The valence-band top is the perfect cell's highest level, moved by HSE06's step from its k-point to the true top, and the gap of 2.0 eV is HSE06's by our DFT code.", "A carrier is widely spread in the hybrid. In so small a cell such a hole's exchange with itself and the size correction tend to make its level too deep, and it may really be shallow. The levels beside a charge of +1 aren't settled.", "A charge of +1 isn't counted, since its last carriers are probably the band's own, which only so small a cell holds near the defect.", "At each structure's end our DFT code searched for a lower electronic state, with the net spin free. The atoms were held in that search, so it can miss a state that is lower only once they have moved. At a charge of +1 the state that counts is that search's, with opposed moments and no net spin, and lies 0.36 eV below the state with no net spin from which the search began, which is part of its gain on relaxing.", "With r²SCAN, VASP also relaxed the states that are stable or nearly so in a larger supercell, of 120 atoms whose images lie 12.7 Å apart, and corrected them likewise. That changed their energies by −0.15 eV at 0 and +0.07 eV at −1. HSE06 wasn't run in that cell, and its energies at those charges are given the same changes. A still larger cell might move a level by up to as much again, either way. Any other charge takes the change of the nearest one that was repeated.", "As the Fermi level rises through the gap, the defect's charge seems to go from +1 to 0, then −1. (+1/0) isn't settled, and came out 0.26 eV above the valence-band top and 1.77 eV below the conduction-band bottom. (0/−1) lies 0.95 eV above the valence-band top and 1.08 eV below the conduction-band bottom.", "At a charge of −1, it has 6 Cu at 2.38 to 2.52 Å and 2 O at 2.66 Å, and 4 O atoms have moved 0.7 to 0.8 Å off their sites. At a charge of 0, with one unpaired electron and 48% of the atoms' spin on one Cu, it has 6 Cu at 2.25 to 2.59 Å and 2 O at 2.62 Å, and 4 O atoms have moved 0.6 to 0.8 Å off their sites. At a charge of +1, it has 4 Cu at 2.20 to 2.41 Å and 1 O at 2.67 Å.", "The defect's own relaxation in HSE06 gained 0.43 eV at +1, 0.20 eV at 0 and 0.10 eV at −1. At a charge of +1 a carrier has a wide orbital, which in so small a cell gains up to 0.19 eV too much by exchange with itself, so it may be bound that much less.", "At a charge of 0 the defect can capture an electron from the conduction-band bottom, which frees 1.08 eV. Its luminescence isn't settled, since the larger supercell changed its two charges' energies unequally, and gave no relaxation energy that applies to it. The atoms then move, by 2.0 amu^½ Å in mass-weighted distance. Any error in HSE06's gap passes into these energies."], "on DD-RSH-CAM": ["Our DFT code then relaxed the perfect cell and four of the defect's structures in DD-RSH-CAM, on the same lattice. The perfect cell's atoms moved by up to 0.01 Å, which gained 0.01 eV, and the defect's structures were given the same moves beforehand. The valence-band top is the perfect cell's highest level, moved by DD-RSH-CAM's step from its k-point to the true top, and the gap of 2.3 eV is DD-RSH-CAM's by our DFT code. DD-RSH-CAM's share of exact exchange falls from 100% at short range to 12% at long range, which is the inverse of the crystal's electronic permittivity, and is half way between at 0.3 Å. In our tests DD-RSH-CAM gives Cu₂O its measured gap, but makes those of CuCl, CuBr and CuI 0.5 to 0.8 eV too wide.", "At each structure's end our DFT code searched for a lower electronic state, with the net spin held, since that search didn't finish in the perfect cell. The atoms were held in that search, so it can miss a state that is lower only once they have moved. For the states that count it found none more than 0.03 eV lower.", "With r²SCAN, VASP also relaxed the states that are stable or nearly so in a larger supercell, of 120 atoms whose images lie 12.7 Å apart, and corrected them likewise. That changed their energies by −0.15 eV at 0 and +0.07 eV at −1. DD-RSH-CAM wasn't run in that cell, and its energies at those charges are given the same changes. A still larger cell might move a level by up to as much again, either way. Any other charge takes the change of the nearest one that was repeated.", "As the Fermi level rises through the gap, the defect's charge seems to go from 0 to −1. (0/−1) isn't settled, and came out 2.22 eV above the valence-band top and 0.12 eV below the conduction-band bottom. No positive state was found to be stable in the gap.", "That puts (0/−1) 0.79 eV below HSE06's conduction-band bottom.", "At a charge of −1, it has 6 Cu at 2.37 to 2.52 Å and 2 O at 2.67 Å, and 4 O atoms have moved 0.7 to 0.8 Å off their sites. At a charge of 0, with one unpaired electron, it has 6 Cu at 2.25 to 2.64 Å and 2 O at 2.61 to 2.65 Å, and 4 O atoms have moved 0.6 to 0.8 Å off their sites.", "The defect's own relaxation in DD-RSH-CAM gained 0.26 eV at +1, 0.33 eV at 0 and 0.18 eV at −1."]}, "run_times": ["HSE06 single point, with a search for lower states, in our DFT code, 2 runs (54 to 55 atoms): 119 to 329 s each on 8 vCPUs (AMD EPYC).", "HSE06 relaxation, with a search for lower states, in our DFT code, 5 runs (54 to 55 atoms): 165 to 5,770 s each on 8 vCPUs (AMD EPYC, Intel Xeon).", "HSE06 band edges of the host in our DFT code (6 atoms): 7 s on 16 vCPUs (AMD EPYC).", "DD-RSH-CAM single point, with a search for lower states, in our DFT code (54 atoms): 2,139 s on 8 vCPUs (AMD EPYC).", "DD-RSH-CAM relaxation, with a search for lower states, in our DFT code, 6 runs (54 to 55 atoms): 234 to 4,060 s each on 8 vCPUs (AMD EPYC, Intel Xeon).", "DD-RSH-CAM band edges of the host in our DFT code (6 atoms): 8 s on 16 vCPUs (AMD EPYC).", "HSE06 single point of a reference in our DFT code (2 atoms): 6 s on 8 vCPUs (AMD EPYC).", "r²SCAN single point, with a search for lower states, in our DFT code, 3 runs (54 to 55 atoms): 41 to 105 s each on 8 vCPUs (AMD EPYC, Intel Xeon).", "r²SCAN single point of a reference in our DFT code (2 atoms): 4 s on 8 vCPUs (AMD EPYC).", "G₀W₀ of the host in our DFT code (6 atoms): 28 s on 16 vCPUs (Intel Xeon).", "G₀W₀ of a doped supercell in our DFT code (55 atoms): 79 s on 16 vCPUs (Intel Xeon)."]}